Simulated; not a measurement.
{"formula": "InGaF4", "space_group": "C2/c", "property": "Seebeck coefficient against doping and temperature", "of": {"carriers": "holes"}, "method": {"name": "Boltzmann equation at a constant relaxation time, on HSE06's bands with spin–orbit coupling, as our own script fitted them to its levels and r²SCAN's", "program": "The DFT code and BoltzTraP2 26.3.1", "known_error": "In our only tests with gaps over 1 eV in r²SCAN, on three oxides and TiCoSb, whose gaps reach 2.2 eV, it fell short of all 14 measured coefficients, typically by a third."}, "notes": ["BoltzTraP2 interpolated the bands from 426 k-points that symmetry leaves distinct, and misses further points near the edges by about 1 meV.", "Each mass is that of one parabolic band with as many holes and the same conductivity or Seebeck coefficient.", "While one sign of carrier conducts, the coefficient depends on how the relaxation time changes with energy, and not on its length. The second set of values has scattering in proportion to the density of states, which in doped crystals missed measurements by more, nearly always falling short, and sometimes had the wrong sign.", "The highest power factor is sought among the dopings of 10¹⁷ to 10²¹ per cm³ that give the coefficient the carriers' own sign, and leave the Fermi level within 0.5 eV of the gap.", "Doping only moves the Fermi level in the static crystal's bands, which is crude at 10²¹ per cm³. Phonon drag and polarons are left out, and whether the crystal can be so doped or so heated isn't calculated.", "The remaining notes are on the crystal's structure and ground state.", "The gap of a halide in r²SCAN is typically 25 to 35% too narrow, by our tests."], "caution": "Some of these results are doubtful; see the notes after them.", "structure": {"cell": {"a": 13.333, "b": 5.036, "c": 5.349, "beta": 108.03}, "sites": [["In", "4e", 0, 0.2327, 0.25], ["Ga", "4c", 0.25, 0.25, 0], ["F", "8f", 0.1131, 0.3744, 0.9171], ["F", "8f", 0.2107, 0.0458, 0.6795]], "relaxed_in": "r²SCAN", "starting_structure": "a calculated one from the Open Quantum Materials Database"}, "values": {"net_doping_per_cm3": [1e+18, 1e+19, 1e+20, 1e+21], "seebeck_coefficient_microvolt_per_K": {"300 K": [550, 353, 169, 33], "600 K": [630, 432, 237, 65], "900 K": [671, 473, 276, 92]}, "seebeck_coefficient_with_scattering_by_density_of_states_microvolt_per_K": {"300 K": [492, 298, 130, 24], "600 K": [593, 396, 207, 48], "900 K": [641, 443, 248, 68]}, "seebeck_coefficient_by_axis_microvolt_per_K": {"best conducting": {"300 K": [552, 355, 171, 34], "600 K": [633, 435, 240, 67], "900 K": [674, 476, 279, 96]}, "second": {"300 K": [551, 354, 170, 31], "600 K": [630, 432, 236, 61], "900 K": [668, 470, 272, 83]}, "third": {"300 K": [502, 304, 113, 5], "600 K": [566, 368, 172, 16], "900 K": [605, 406, 209, 33]}}, "conductivity_over_relaxation_time_1e18_per_ohm_m_s": {"300 K": [0.03, 0.3, 2.9, 24], "600 K": [0.028, 0.28, 2.7, 23], "900 K": [0.026, 0.26, 2.6, 22]}, "conductivity_over_relaxation_time_by_axis_1e18_per_ohm_m_s": {"best conducting": {"300 K": [0.062, 0.61, 6.0, 51], "600 K": [0.058, 0.58, 5.7, 50], "900 K": [0.055, 0.55, 5.4, 48]}, "second": {"300 K": [0.026, 0.25, 2.5, 20], "600 K": [0.024, 0.24, 2.3, 19], "900 K": [0.022, 0.22, 2.2, 18]}, "third": {"300 K": [0.0029, 0.028, 0.22, 0.52], "600 K": [0.0017, 0.017, 0.14, 0.5], "900 K": [0.0012, 0.011, 0.1, 0.46]}}, "fermi_level_below_the_valence_band_top_eV": {"300 K": [-0.1, -0.04, 0.04, 0.23], "600 K": [-0.26, -0.13, 0.0, 0.23], "900 K": [-0.43, -0.25, -0.06, 0.21]}, "conductivity_mass_in_electron_masses": {"300 K": [0.94, 0.94, 0.97, 1.2], "600 K": [1.0, 1.0, 1.0, 1.2], "900 K": [1.1, 1.1, 1.1, 1.3]}, "seebeck_mass_in_electron_masses": {"300 K": [1.5, 1.6, 1.6, 1.1], "600 K": [1.4, 1.4, 1.4, 1.1], "900 K": [1.3, 1.3, 1.3, 1.1]}, "highest_power_factor_over_relaxation_time_1e10_W_per_m_K2_s": {"300 K": 8.5, "600 K": 18, "900 K": 25}, "doping_at_that_power_factor_per_cm3": {"300 K": 1e+20, "600 K": 2e+20, "900 K": 4e+20}, "seebeck_coefficient_at_that_power_factor_microvolt_per_K": {"300 K": 144, "600 K": 166, "900 K": 171}, "gap_of_these_bands_eV": 2.86}, "ground_state": {"method": "r²SCAN", "program": "dft", "energy_above_hull_meV_per_atom": 0, "magnetic_order": "none"}, "notes_on_the_results": {"notes": ["The bands are r²SCAN's, corrected by a fit to HSE06's own levels at 42 k-points. Near the edges the fit misses a point that is left out of it by about 1 meV, on average.", "The bands have a gap of 2.86 eV, against a gap of 2.31 eV in r²SCAN with spin–orbit coupling.", "Within 0.3 eV of their top, the valence bands have maxima at the zone-boundary point k = (1, 0, 0) (one valley). Here k is in the reciprocal axes of the conventional cell. Valleys with a barrier of under 15 meV between them count as one.", "The values without an axis are for grains of all orientations side by side. In so low a symmetry the axes are the conductivity's principal ones, which are found anew at each doping and temperature. It can conduct under 5% as well along the third as it does at best, so the coefficient there is of little use."]}, "run_times": {"this_property": ["r²SCAN+SOC single point with band energies, 7 runs (12 atoms, 60 k-points): from 10 s (bands at 12 k-points) to 30 s (bands at 108 k-points) on 16 vCPUs (Intel Xeon), summing to 2.6 min.", "Gaussian-process model of a hybrid's correction to the bands, 3 runs: 1 s each on 4 vCPUs (AMD EPYC), summing to 3 s.", "HSE06+SOC single point with band energies, 2 runs (12 atoms, 30 k-points, light settings): 1.8 min (bands at 18 k-points) and 1.8 min (bands at 12 k-points) on 16 vCPUs (Intel Xeon).", "BoltzTraP2, band interpolation and Boltzmann transport (12 atoms, 3 bands, 426 irreducible k-points): 7 s on 4 vCPUs (AMD EPYC).", "BoltzTraP2, band interpolation and search for valleys (12 atoms, 3 bands, 426 irreducible k-points): 5 s on 4 vCPUs (AMD EPYC).", "Together these used 1.7 vCPU-hours."]}}